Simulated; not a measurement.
{"material": "amorphous SiO₂/largely crystalline HfO₂ with an oxide layer of 50% Ca and 50% Ga", "family": "dipole layers between amorphous silica and largely crystalline hafnia", "design": {"dopant": "Ca", "codopant": "Ga", "share": 50}, "added_cations_1e14_per_cm2": {"Ca": 3.63, "Ga": 3.63}, "method": "Learned potentials made this structure. NEP89 quenched the two films, and PET-MAD relaxed them, and then, with every mass set to 25 u, melted the middle of the stack at 5000 K, held it at 3200 K for 4.5 ps, cooled it to 1400 K in 9 ps and then to 100 K, and relaxed it. r²SCAN at 500 eV (PAW, Γ point, dipole correction) then relaxed it for up to 12 steps, towards 0.12 eV/Å. Atoms tagged 0 stayed where the potentials put them, and those tagged 2 moved as one body. The undoped stacks' and crystalline oxides' values were calculated beforehand in the DFT code, with the same PAW files. A threshold shift is the vacuum step of a blank, which is the same stack with a layer of HfO₂, less this stack's.", "check_against_measurements": "This method missed its check: for six elements, differences between mean shifts were 0.32 V off, where 0.25 was allowed and predicting no change gives 0.44. That supports a large change's direction, and not its size. The other quantities are unchecked. No measured shift was compared for Ca. No measured shift was compared for Ga.", "limits": "There is no silicon channel, gate metal or fixed charge, and the layer was put at the interface by hand. The potentials have no explicit long-range electrostatics. PET-MAD's energies favour large dipoles more than r²SCAN's do, so it probably exaggerates differences between layers. The slab's free faces can set its gap. The melt's height is fixed by an assumed volume for each oxide, which the added thickness mostly repeats.", "note": "This is one small glass. Its step scatters from glass to glass by 0.6 to 1.2 V, depending on the layer, so only the mean of many is a prediction. A state's shares are as the DFT code divides it among the atoms, and another division would give other shares.", "zero_of_the_shifts": "The blank only adds HfO₂ to HfO₂, which should shift nothing, yet its vacuum step lies 0.26 ± 0.05 V from that of the stack with no layer, for an unknown cause. So the zero of these shifts is unsure by about that much, and those from the blank were mostly more negative than the measured ones.", "threshold_shift_of_all_cells_V": {"mean": -0.454, "standard_error": 0.081, "cells": 127, "mean_from_the_stack_with_no_layer": -0.193}, "r2SCAN": {"vacuum_step_hafnia_less_silica_eV": -1.058, "slab_gap_eV": 3.888, "highest_filled_state_shares": {"O": 0.95, "Si": 0.0, "Hf": 0.05, "Ca": 0.0, "Ga": 0.0}, "lowest_empty_state_shares": {"O": 0.55, "Si": 0.02, "Hf": 0.21, "Ca": 0.05, "Ga": 0.17}, "threshold_shift_V": -0.044, "largest_force_left_eV_per_angstrom": 0.092, "dopants": {"Ca": {"effective_coordination_number": 5.67, "oxygen_bond_angstrom": 2.416, "share_of_its_oxygens_on_Si": 0.22, "share_of_its_oxygens_on_Hf": 0.83}, "Ga": {"effective_coordination_number": 3.93, "oxygen_bond_angstrom": 1.866, "share_of_its_oxygens_on_Si": 0.2, "share_of_its_oxygens_on_Hf": 0.87}}, "Si_O_Si_bridges": 43, "oxygens_on_one_Si": 10, "O_O_bonds": 0}, "structure_from_the_learned_potentials": {"cell_angstrom": [10.5, 10.5, 28.0], "elements": "O Si O Si O O Si Si O Si O Si O O O O Si O O O O Si Si O O O Si O O O O O Si O O O O Si O O O O Si O O Si Si Si O O O Si O O Si O O O O O O Si Si O O O O O Si Si Si Si O O O O O Hf O Hf O Hf O O O O Hf O O O Hf O O O Hf Hf O O O O O Hf O O O Hf O O O O O Hf Hf Hf Hf Hf Hf O O Hf O O O O Hf Hf O Hf O O Hf O Hf O O O O Hf Hf Hf O O O O Ca O Ca O O O Ga O O O Ca Ca Ga O Ga O O Ga", "tags": "110001111000001110101000011001101010100010010100000011001001111111111100121211121111221212211211111221221222122112122122212212122222111122121211111111111111111111", "positions_angstrom": [[1.005, 0.097, 12.051], [7.006, 3.604, 10.662], [5.775, 4.204, 5.307], [0.482, 7.724, 5.951], [7.397, 4.171, 7.317], [3.012, 3.872, 9.753], [5.68, 10.463, 10.477], [2.141, 10.467, 13.253], [6.072, 3.573, 11.966], [7.151, 4.893, 5.87], [1.87, 5.605, 8.186], [2.647, 4.184, 8.196], [4.549, 8.046, 6.208], [10.038, 4.964, 7.182], [6.708, 2.673, 9.355], [7.061, 5.133, 10.065], [6.396, 6.49, 9.554], [0.224, 9.252, 5.406], [7.539, 7.662, 9.5], [6.677, 8.81, 7.321], [5.589, 1.24, 11.365], [1.114, 0.074, 5.859], [10.056, 5.0, 5.551], [2.691, 8.866, 8.112], [0.391, 0.531, 7.227], [1.692, 5.381, 11.389], [2.87, 4.268, 11.33], [0.072, 7.45, 7.526], [1.223, 1.496, 5.078], [10.242, 5.926, 9.756], [0.566, 2.492, 11.122], [8.544, 4.627, 5.046], [3.031, 9.644, 9.488], [0.797, 4.043, 5.07], [3.013, 2.904, 12.157], [3.434, 2.932, 5.362], [7.034, 10.252, 9.645], [5.918, 7.465, 6.84], [4.088, 4.281, 7.461], [10.306, 6.548, 5.068], [0.459, 7.477, 15.228], [8.363, 1.619, 7.412], [0.286, 5.98, 8.207], [10.009, 4.683, 12.308], [2.669, 10.062, 5.912], [4.163, 5.978, 13.518], [9.507, 0.617, 8.034], [7.537, 9.067, 8.667], [5.611, 6.534, 8.132], [2.092, 7.518, 5.899], [8.942, 9.605, 8.139], [4.738, 3.371, 6.264], [8.496, 3.093, 11.016], [9.98, 0.849, 9.61], [7.131, 2.637, 7.802], [1.788, 3.089, 7.324], [5.443, 5.393, 14.368], [5.706, 2.26, 7.035], [6.842, 6.506, 5.902], [4.431, 7.526, 12.992], [4.513, 10.267, 9.37], [9.78, 3.082, 11.951], [4.508, 8.003, 11.42], [5.197, 6.862, 10.568], [3.97, 5.173, 12.163], [3.132, 8.566, 10.749], [5.562, 9.231, 11.592], [2.021, 0.375, 9.764], [0.758, 0.938, 10.625], [0.163, 5.88, 11.342], [1.808, 2.898, 5.686], [3.081, 8.616, 6.546], [8.592, 1.958, 15.983], [1.893, 9.08, 22.95], [8.701, 0.293, 19.197], [5.394, 9.078, 22.945], [3.905, 9.241, 16.294], [0.276, 6.496, 18.671], [6.471, 8.065, 15.214], [3.644, 2.681, 22.512], [3.873, 3.068, 14.929], [4.955, 4.185, 16.277], [4.774, 6.48, 16.826], [2.076, 7.142, 17.487], [3.646, 4.15, 21.121], [7.146, 4.149, 21.13], [4.803, 2.259, 12.863], [1.902, 6.637, 22.894], [4.439, 8.304, 18.661], [0.143, 4.153, 21.133], [7.143, 2.676, 22.516], [10.389, 10.492, 16.613], [5.281, 0.437, 19.205], [8.893, 6.636, 22.901], [3.664, 6.295, 18.596], [7.047, 1.364, 18.725], [6.817, 10.392, 17.044], [8.002, 3.19, 18.462], [1.894, 5.378, 19.34], [1.897, 3.829, 22.941], [7.148, 1.424, 20.93], [2.406, 7.793, 15.563], [3.652, 6.678, 20.935], [0.136, 1.427, 20.935], [7.414, 7.34, 17.788], [5.396, 5.268, 21.418], [0.141, 9.399, 21.136], [7.147, 6.677, 20.939], [0.641, 2.934, 15.709], [3.642, 9.398, 21.129], [8.892, 3.828, 22.949], [9.737, 3.189, 17.318], [0.083, 10.495, 18.541], [3.645, 7.93, 22.522], [3.682, 10.226, 18.174], [0.143, 7.932, 22.529], [8.894, 5.268, 21.425], [0.421, 2.124, 18.384], [5.395, 1.384, 22.882], [7.144, 7.929, 22.526], [3.643, 1.424, 20.93], [1.993, 10.3, 19.23], [7.146, 9.396, 21.131], [5.395, 6.634, 22.895], [10.01, 0.979, 14.794], [0.142, 2.68, 22.52], [2.901, 6.11, 14.553], [5.395, 0.012, 21.412], [0.146, 6.679, 20.944], [8.892, 9.08, 22.954], [1.892, 0.016, 21.418], [5.391, 3.826, 22.942], [7.294, 5.436, 18.447], [1.564, 0.944, 14.461], [6.986, 4.989, 16.443], [3.572, 4.346, 17.623], [1.892, 1.388, 22.886], [8.892, 0.016, 21.419], [5.78, 8.249, 17.11], [1.897, 5.269, 21.419], [6.024, 1.23, 14.258], [8.89, 1.386, 22.893], [10.256, 8.396, 18.356], [5.474, 5.359, 19.26], [2.558, 2.872, 19.016], [10.235, 5.151, 17.136], [0.152, 5.176, 14.824], [8.702, 6.543, 14.454], [10.396, 7.256, 12.126], [2.238, 9.005, 13.932], [9.849, 7.914, 13.722], [9.38, 9.635, 14.217], [9.593, 2.258, 13.309], [3.015, 1.374, 17.212], [9.021, 8.576, 16.419], [5.203, 9.606, 14.015], [6.781, 1.398, 15.861], [9.052, 5.553, 19.343], [6.999, 6.284, 15.033], [3.651, 0.453, 13.006], [5.877, 2.501, 17.069], [2.388, 2.178, 15.668]]}, "structure_after_r2SCAN": {"cell_angstrom": [10.5, 10.5, 28.0], "elements": "O Si O Si O O Si Si O Si O Si O O O O Si O O O O Si Si O O O Si O O O O O Si O O O O Si O O O O Si O O Si Si Si O O O Si O O Si O O O O O O Si Si O O O O O Si Si Si Si O O O O O Hf O Hf O Hf O O O O Hf O O O Hf O O O Hf Hf O O O O O Hf O O O Hf O O O O O Hf Hf Hf Hf Hf Hf O O Hf O O O O Hf Hf O Hf O O Hf O Hf O O O O Hf Hf Hf O O O O Ca O Ca O O O Ga O O O Ca Ca Ga O Ga O O Ga", "tags": "110001111000001110101000011001101010100010010100000011001001111111111100121211121111221212211211111221221222122112122122212212122222111122121211111111111111111111", "positions_angstrom": [[0.939, 0.192, 11.936], [7.004, 3.662, 10.622], [5.775, 4.204, 5.307], [0.482, 7.724, 5.951], [7.397, 4.171, 7.317], [2.994, 3.852, 9.736], [5.624, 10.538, 10.388], [2.039, 10.563, 13.157], [6.14, 3.566, 11.968], [7.151, 4.893, 5.87], [1.87, 5.605, 8.186], [2.647, 4.184, 8.196], [4.549, 8.046, 6.208], [10.038, 4.964, 7.182], [6.688, 2.699, 9.344], [6.957, 5.199, 10.092], [6.342, 6.556, 9.566], [0.224, 9.252, 5.406], [7.522, 7.686, 9.523], [6.677, 8.81, 7.321], [5.356, 1.353, 11.178], [1.114, 0.074, 5.859], [10.056, 5.0, 5.551], [2.691, 8.866, 8.112], [0.391, 0.531, 7.227], [1.698, 5.526, 11.28], [2.801, 4.34, 11.268], [0.072, 7.45, 7.526], [1.223, 1.496, 5.078], [10.183, 5.925, 9.716], [0.58, 2.613, 10.968], [8.544, 4.627, 5.046], [3.003, 9.733, 9.426], [0.797, 4.043, 5.07], [2.852, 3.025, 12.168], [3.434, 2.932, 5.362], [7.015, 10.273, 9.627], [5.918, 7.465, 6.84], [4.088, 4.281, 7.461], [10.306, 6.548, 5.068], [0.364, 7.609, 15.066], [8.363, 1.619, 7.412], [0.286, 5.98, 8.207], [10.063, 4.745, 12.266], [2.669, 10.062, 5.912], [4.024, 6.045, 13.373], [9.507, 0.617, 8.034], [7.537, 9.067, 8.667], [5.611, 6.534, 8.132], [2.092, 7.518, 5.899], [8.942, 9.605, 8.139], [4.738, 3.371, 6.264], [8.556, 3.289, 10.819], [9.951, 0.89, 9.589], [7.131, 2.637, 7.802], [1.788, 3.089, 7.324], [5.301, 5.505, 14.236], [5.706, 2.26, 7.035], [6.842, 6.506, 5.902], [4.291, 7.607, 12.908], [4.513, 10.26, 9.242], [9.789, 3.179, 11.804], [4.42, 8.13, 11.363], [5.12, 7.003, 10.511], [3.986, 5.2, 12.022], [3.046, 8.709, 10.724], [5.484, 9.348, 11.551], [2.033, 0.503, 9.67], [0.76, 1.04, 10.534], [0.147, 5.957, 11.28], [1.808, 2.898, 5.686], [3.081, 8.616, 6.546], [8.402, 2.128, 15.736], [1.621, 9.323, 22.711], [8.446, 0.486, 18.991], [5.122, 9.321, 22.707], [3.745, 9.429, 16.09], [0.023, 6.68, 18.438], [6.346, 8.196, 15.059], [3.372, 2.924, 22.273], [3.731, 3.192, 14.769], [4.742, 4.35, 16.1], [4.43, 6.734, 16.54], [1.842, 7.388, 17.316], [3.374, 4.393, 20.882], [6.874, 4.392, 20.891], [4.694, 2.363, 12.749], [1.63, 6.88, 22.655], [4.232, 8.49, 18.469], [-0.129, 4.396, 20.894], [6.871, 2.919, 22.278], [10.114, 10.63, 16.43], [5.032, 0.648, 18.986], [8.621, 6.879, 22.662], [3.407, 6.5, 18.38], [6.808, 1.564, 18.525], [6.613, 10.536, 16.849], [7.798, 3.373, 18.248], [1.635, 5.578, 19.107], [1.625, 4.072, 22.703], [6.876, 1.667, 20.691], [2.332, 7.871, 15.392], [3.38, 6.922, 20.697], [-0.136, 1.67, 20.696], [7.172, 7.464, 17.591], [5.124, 5.511, 21.179], [-0.131, 9.642, 20.897], [6.874, 6.92, 20.7], [0.466, 3.096, 15.489], [3.37, 9.641, 20.89], [8.62, 4.071, 22.711], [9.516, 3.354, 17.072], [-0.177, 10.64, 18.347], [3.373, 8.173, 22.284], [3.447, 10.405, 17.975], [-0.129, 8.175, 22.29], [8.622, 5.512, 21.187], [0.17, 2.279, 18.14], [5.123, 1.628, 22.643], [6.872, 8.172, 22.287], [3.37, 1.667, 20.691], [1.738, 10.5, 19.002], [6.874, 9.639, 20.893], [5.123, 6.877, 22.656], [9.838, 1.067, 14.608], [-0.13, 2.924, 22.281], [2.707, 6.135, 14.336], [5.123, 0.255, 21.174], [-0.126, 6.922, 20.705], [8.62, 9.323, 22.715], [1.62, 0.259, 21.18], [5.119, 4.069, 22.704], [7.063, 5.57, 18.274], [1.401, 1.02, 14.348], [6.757, 5.157, 16.285], [3.314, 4.545, 17.395], [1.62, 1.632, 22.648], [8.62, 0.259, 21.181], [5.577, 8.43, 16.931], [1.625, 5.512, 21.181], [5.885, 1.325, 14.085], [8.618, 1.629, 22.654], [9.985, 8.57, 18.146], [5.208, 5.558, 19.014], [2.277, 3.069, 18.787], [10.024, 5.314, 16.921], [0.111, 5.327, 14.657], [8.568, 6.68, 14.302], [10.333, 7.337, 12.017], [2.131, 9.088, 13.785], [9.747, 8.025, 13.583], [9.227, 9.741, 14.013], [9.489, 2.285, 13.08], [2.809, 1.56, 17.02], [8.774, 8.712, 16.205], [5.07, 9.724, 13.912], [6.606, 1.552, 15.687], [8.818, 5.754, 19.126], [6.861, 6.418, 14.862], [3.535, 0.573, 12.929], [5.68, 2.66, 16.878], [2.203, 2.339, 15.464]]}, "run_times": ["melt and quench of 2 cells with the learned potential PET-MAD, 64 runs (162 atoms): 1,924 to 5,153 s each on 4 vCPUs (AMD EPYC, Intel Xeon).", "r²SCAN relaxation, 127 runs (162 atoms): 104 to 951 s each on 16 vCPUs (AMD EPYC, Intel Xeon).", "HSE06 single point, 4 runs (162 atoms): 453 to 1,264 s each on 16 vCPUs (AMD EPYC, Intel Xeon)."]}